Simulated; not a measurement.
{"formula": "Ba3In3Sn", "space_group": "C2/m", "property": "Mössbauer parameters", "of": {"nucleus": "119Sn"}, "method": {"name": "r²SCAN", "program": "dft", "known_error": "In our tests its isomer shifts missed 27 measured ones by 0.12 mm/s on average, and its splittings were typically a quarter off, and too large for tin(II)."}, "notes": ["The parameters are for atoms at rest. Velocities are for the γ ray of 23.87 keV. The splitting has the sign of eQVzz, for the excited level's tabulated quadrupole moment Q of −132 mb (Stone, IAEA, INDC(NDS)-0833, 2021).", "The isomer shift is against CaSnO₃ or SnO₂, from the density at the nucleus by a straight line that is fitted to the measured shifts of 27 sites. How well it ranks similar crystals hasn't been tested.", "Spin–orbit coupling is left out, which can move the gradients at and beside In and Sn. In our tests it moved some heavy elements' by next to nothing, and Bi's in Bi₂Se₃ by over half."], "values": {"sites": {"Sn": {"isomer_shift_mm_per_s": 1.99, "quadrupole_splitting_mm_per_s": -0.68, "Vzz_1e21_V_per_m2": 8.1, "asymmetry": 0.19, "Vzz_axis": "towards a neighbouring In"}}}, "structure": {"cell": {"a": 13.447, "b": 4.807, "c": 17.292, "beta": 108.19}, "sites": [["Ba", "4i", 0.0135, 0, 0.3908], ["Ba", "4i", 0.1128, 0, 0.9241], ["Ba", "4i", 0.2382, 0, 0.2341], ["In", "4i", 0.3344, 0, 0.4595], ["In", "4i", 0.4013, 0, 0.9217], ["In", "4i", 0.4803, 0, 0.7699], ["Sn", "4i", 0.2864, 0, 0.6205]], "relaxed_in": "r²SCAN", "starting_structure": "a calculated one from the Alexandria database"}, "ground_state": {"method": "r²SCAN", "program": "dft", "energy_above_hull_meV_per_atom": 100, "magnetic_order": "none"}, "notes_on_the_results": {"notes": ["By Löwdin's projections, Sn's valence shell holds 1.30 s and 2.84 p electrons, of which the p orbital along the axis of Vzz holds 0.87 electrons, and the two across it 0.98 each on average. These counts move charge from anions to cations, so they compare only between sites with like neighbours, and to about 0.03 electron. In our tests an imbalance of under 0.2 electron followed the gradient poorly. In a few test crystals an s electron was worth about +3.6 mm/s of shift, and a p electron −0.4."]}, "run_times": {"this_property": ["r²SCAN single point with electric field gradients, 2 runs (14 atoms): 23 s (200 k-points) and 58 s (432 k-points) on 16 vCPUs (Intel Xeon).", "r²SCAN single point (14 atoms, 200 k-points): 43 s on 16 vCPUs (Intel Xeon).", "Together these used 33 vCPU-minutes."]}}